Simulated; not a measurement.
{"molecule": "FeS2", "what": "How iron disulfide ionises, takes up an electron and breaks into ions, in the gas", "formula": "FeS2", "about": "Each species is calculated as one molecule in vacuum, in its lowest form found. Molecules are chosen to fill series, and some have never been made.", "series": ["The ions of MS2, in the gas", "Ions by the loss of S from MS2, in the gas"], "method": {"program": "PySCF 2.15.1, with density fitting. Our own code converges most of its orbitals, by direct minimisation, moves the atoms, and does some of its sums in a faster order.", "structures": "Relaxed in ωB97X-D3(BJ) and def2-TZVP (def2-SVP on C and H past 12 atoms), with core potentials beyond Kr, and with diffuse s and p functions for an anion. Differences of its forces gave the harmonic vibrations. Hirshfeld's charges and spins rest on spherical, spin-restricted Hartree–Fock atoms in their ground configurations, with fractional fillings.", "search": "A neutral's shapes, conformers and spins were searched with the learned potential OrbMol-v2, and then with DFT. Each ion was relaxed in its likely spins, first in def2-SVP, from the neutral's structure, from forms that the potential proposed and, with up to 8 atoms, from stretched and bent ones. It's the lowest form that any start reached, even if its bonds changed. Other isomers weren't searched for, and may lie lower.", "energies": "Differences of single points on those structures, with all electrons and scalar relativity (X2C), in x2c-TZVPPall with diffuse s, p and d functions (on H, x2c-TZVPall with a diffuse s). Each electronic state is the lowest found in ωB97X-D3(BJ), and the other methods start from it. Open shells are unrestricted, and so is a singlet where that was found to lower it. The main method is ωB97M-V, whose VV10 term is added after convergence, and B2GP-PLYP is a double hybrid. Each species has the spin that is lowest in ωB97M-V, unless all three other functionals put another lower. PBE0, and r²SCAN more so, tend to spread a hole or an extra electron too widely, which makes such ions too stable. An anion counts only if it holds its electron, in ωB97M-V and at its own structure, since the energy of one that doesn't depends on the basis.", "CCSD(T)": "On BHandHLYP's determinant of the same state, in x2c-QZVPPall with diffuse s to f functions (on H, x2c-TZVPPall with diffuse s and p). The empty orbitals are cut to the natural ones with fillings over about 10⁻⁴, and MP2 adds the rest. The valence is correlated, with the outer core of groups 1 to 12 and the filled d shell of groups 13 and 14. It isn't extrapolated to a complete basis.", "shared_terms": "Every method's value includes the same spin–orbit shift, from two-component X2C with Boettger's screening, in a split-valence basis, with 30% exact and 70% non-collinear Slater exchange, whose spin part is scaled where a transition metal's spin would otherwise change. In tests that scaling itself lowered a state by up to 0.14 eV (2% of an ionisation energy), and which states had it isn't recorded. The shift can also miss much of a degenerate level's lowering, which matters most in small radicals of heavy metals. Adiabatic values and thresholds are for 0 K, with the same unscaled zero-point energies. Vertical ones have none. An affinity is positive where the anion lies below the neutral."}, "checks_against_measurements": ["On 24 measured vertical ionisation energies of transition metals' compounds (d⁰ and d¹⁰ halides and oxides, metallocenes and two carbonyls), ωB97M-V is off by a mean of 0.22 eV (2.3%), which passes the limit of 5% that was set beforehand, as do its trends. It had no case like this one, so this counts as unchecked.", "On 23 measured adiabatic ionisation energies of transition metals' compounds (small oxides, carbonyls, Cp compounds and three monofluorides), ωB97M-V is off by a mean of 0.22 eV (2.9%), which passes the limit of 5% that was set beforehand, as do its trends. It had no case like this one, so this counts as unchecked.", "On 36 measured adiabatic electron affinities of transition metals' compounds (mostly oxides and carbonyls, with only two halides), ωB97M-V is off by a mean of 0.20 eV (9.8%), which passes the limit of 12% that was set beforehand, as do its trends. It had no case like this one, so this counts as unchecked.", "On 14 measured vertical detachment energies (two thirds of them of metal halides' closed-shell anions), ωB97M-V is off by a mean of 0.13 eV (2.7%), but that is too few to judge. It gave no value for 1 more. Its mean signed error is -2.0%, and its largest is 0.22 eV. Its differences between related molecules are 17% off, and 5 of the 5 that are clearly not zero have the right sign. The other methods' mean errors are PBE0-D3(BJ) 11.1% on 14, r²SCAN-D4 15.0% on 14, B2GP-PLYP-D3(BJ) 5.4% on 14, CCSD(T) 1.2% on 14.", "On 16 measured thresholds of dissociative ionisation (of halomethanes, three hydrides and three carbonyls), ωB97M-V is off by a mean of 0.25 eV (2.1%), which passes the limit of 3% that was set beforehand, as do its trends. It had no case like this one, so this counts as unchecked.", "Vertical affinities and the other thresholds have no check of their own."], "check_of_the_search": "120 of these molecules, of up to 25 atoms, were drawn at random and calculated again from other starts, with twice the search. Of 63 main-group ones, 59 kept their ionisation energies and adiabatic affinity within 0.05 eV (about 0.5% of an ionisation energy), and in 1 a value changed by over 0.2 eV or only one search found the ion. Of 57 with a transition metal, 54 kept their ionisation energies and adiabatic affinity within 0.05 eV (about 0.5% of an ionisation energy), and in none a value changed by over 0.2 eV or only one search found the ion.", "check_in_a_second_code": "Psi4 1.11 repeated ωB97M-V's single points for 56 small molecules drawn at random, from its own first guess and with no search for the electronic state. Of 99 adiabatic ionisation energies and affinities, 88 agree within 0.02 eV (about 0.2% of an ionisation energy, or 1% of an affinity), and 9 differ by over 0.1 eV. In 8 of those Psi4's total energies are the higher, as they would be if it stopped in a higher state. The median difference is 0.3 meV. ", "doubts": ["Some of these results are doubtful; see the notes after them."], "ionisation": {"vertical_ionisation_energy": {"eV": {"ωB97M-V": 9.48, "PBE0-D3(BJ)": 9.19, "r²SCAN-D4": 9.2, "B2GP-PLYP-D3(BJ)": 9.33, "CCSD(T)": 9.37}, "agreement": "They agree on its sign, and span 0.29 eV (3% of ωB97M-V's).", "of_which_eV": {"spin–orbit": 0.0}}, "adiabatic_ionisation_energy": {"the_ion_is": "rearranged", "eV": {"ωB97M-V": 7.06, "PBE0-D3(BJ)": 7.05, "r²SCAN-D4": 7.34, "B2GP-PLYP-D3(BJ)": 7.1, "CCSD(T)": 7.23}, "agreement": "They agree on its sign, and span 0.29 eV (4% of ωB97M-V's).", "of_which_eV": {"zero-point": 0.02, "spin–orbit": 0.0}}, "the_ion's_relaxation_from_the_neutral's_structure_in_ωB97M-V_eV": -2.45, "the_orbital_that_is_emptied_in_ωB97M-V": {"percent_on": {"S 3p": 96}, "rms_radius_Å": 2.1, "without_that_electron_it_is_a": "doublet"}, "notes": ["FeS2⁺ has 1 new S–S contact at a bonding distance (1.98 Å).", "A spectrum is unlikely to show the adiabatic value, since that form is so unlike the neutral, and a barrier may lie between them.", "In the search's def2-SVP, the lowest form with the neutral's bonds is a quartet 2.1 eV higher, which may not be a minimum."]}, "attachment": {"vertical_electron_affinity": {"eV": {"ωB97M-V": 3.01, "PBE0-D3(BJ)": 3.2, "r²SCAN-D4": 3.3, "B2GP-PLYP-D3(BJ)": 3.04, "CCSD(T)": 3.24}, "agreement": "They agree on its sign, and span 0.29 eV (10% of ωB97M-V's).", "of_which_eV": {"spin–orbit": 0.0}}, "adiabatic_electron_affinity": {"eV": {"ωB97M-V": 3.35, "PBE0-D3(BJ)": 3.56, "r²SCAN-D4": 3.7, "B2GP-PLYP-D3(BJ)": 3.65, "CCSD(T)": 3.82}, "agreement": "They agree on its sign, and span 0.47 eV (14% of ωB97M-V's).", "of_which_eV": {"zero-point": -0.01, "spin–orbit": 0.0}}, "anion's_vertical_detachment_energy": {"eV": {"ωB97M-V": 3.59, "PBE0-D3(BJ)": 3.56, "r²SCAN-D4": 3.5, "B2GP-PLYP-D3(BJ)": 3.88, "CCSD(T)": 3.74}, "agreement": "They agree on its sign, and span 0.38 eV (11% of ωB97M-V's).", "of_which_eV": {"spin–orbit": 0.0}}, "the_ion's_relaxation_from_the_neutral's_structure_in_ωB97M-V_eV": -0.35, "the_extra_electron's_orbital_in_the_relaxed_anion_in_ωB97M-V": {"percent_on": {"S 3p": 95}, "rms_radius_Å": 1.5, "without_that_electron_it_is_a": "quintet"}}, "breaking": {"a_threshold_is": "The least energy that an electron has to bring, for two parts at rest in their lowest forms. An ion can appear later than that, since no barrier or rate of breaking is calculated, and attachment happens only at the molecule's resonances, which aren't calculated either. A negative threshold means that the step gives out energy. To break a bond into neutrals or an ion pair, an electron usually has to excite the molecule first, which can take several eV more than the energy given. Only the breaks that are listed were calculated, and another, such as one within a ligand or the loss of H2 or HX, may need less.", "breaks": [{"parts": [{"species": "FeS", "name": "iron monosulfide", "spins": {"FeS": "quintet", "FeS⁺": "sextet", "FeS⁻": "sextet"}, "in_ωB97M-V_eV": {"adiabatic ionisation energy": 8.16, "adiabatic electron affinity": 1.78}}, {"species": "S", "name": "sulfur atom", "spins": {"S": "triplet", "S⁺": "quartet", "S⁻": "doublet"}, "in_ωB97M-V_eV": {"adiabatic ionisation energy": 10.38, "adiabatic electron affinity": 2.13}}], "thresholds": [{"bond dissociation energy at 0 K": "FeS2 → FeS + S", "eV": {"ωB97M-V": 2.94, "PBE0-D3(BJ)": 2.87, "r²SCAN-D4": 2.99, "B2GP-PLYP-D3(BJ)": 2.81, "CCSD(T)": 2.76}, "agreement": "They agree on its sign, and span 0.23 eV (8% of ωB97M-V's).", "of_which_eV": {"zero-point": -0.02, "spin–orbit": 0.0}}, {"dissociative ionisation": "e⁻ + FeS2 → FeS⁺ + S + 2 e⁻", "eV": {"ωB97M-V": 11.1, "PBE0-D3(BJ)": 10.96, "r²SCAN-D4": 11.06, "B2GP-PLYP-D3(BJ)": 10.48, "CCSD(T)": 10.73}, "agreement": "They agree on its sign, and span 0.62 eV (6% of ωB97M-V's).", "of_which_eV": {"zero-point": -0.03, "spin–orbit": 0.0}, "dissociation_energy_of_FeS2⁺_into_these_in_ωB97M-V_eV": 4.04}, {"dissociative ionisation": "e⁻ + FeS2 → FeS + S⁺ + 2 e⁻", "eV": {"ωB97M-V": 13.32, "PBE0-D3(BJ)": 13.27, "r²SCAN-D4": 13.36, "B2GP-PLYP-D3(BJ)": 13.08, "CCSD(T)": 13.01}, "agreement": "They agree on its sign, and span 0.35 eV (3% of ωB97M-V's).", "of_which_eV": {"zero-point": -0.02, "spin–orbit": 0.0}, "dissociation_energy_of_FeS2⁺_into_these_in_ωB97M-V_eV": 6.26}, {"dissociative attachment": "e⁻ + FeS2 → FeS⁻ + S", "eV": {"ωB97M-V": 1.16, "PBE0-D3(BJ)": 1.09, "r²SCAN-D4": 1.27, "B2GP-PLYP-D3(BJ)": 0.96, "CCSD(T)": 0.92}, "agreement": "They agree on its sign, and span 0.35 eV (30% of ωB97M-V's).", "of_which_eV": {"zero-point": -0.03, "spin–orbit": 0.0}, "dissociation_energy_of_FeS2⁻_into_these_in_ωB97M-V_eV": 4.51}, {"dissociative attachment": "e⁻ + FeS2 → FeS + S⁻", "eV": {"ωB97M-V": 0.81, "PBE0-D3(BJ)": 0.8, "r²SCAN-D4": 0.86, "B2GP-PLYP-D3(BJ)": 0.81, "CCSD(T)": 0.74}, "agreement": "They agree on its sign, and span 0.12 eV (15% of ωB97M-V's).", "of_which_eV": {"zero-point": -0.02, "spin–orbit": -0.02}, "dissociation_energy_of_FeS2⁻_into_these_in_ωB97M-V_eV": 4.16}, {"ion pair": "e⁻ + FeS2 → FeS⁺ + S⁻ + e⁻", "eV": {"ωB97M-V": 8.97, "PBE0-D3(BJ)": 8.89, "r²SCAN-D4": 8.93, "B2GP-PLYP-D3(BJ)": 8.48, "CCSD(T)": 8.71}, "agreement": "They agree on its sign, and span 0.49 eV (5% of ωB97M-V's).", "of_which_eV": {"zero-point": -0.03, "spin–orbit": -0.02}}]}], "notes": ["In ωB97M-V the lowest dissociative ionisation here is e⁻ + FeS2 → FeS⁺ + S + 2 e⁻, at 11.10 eV. It's the lowest in the other methods too.", "In ωB97M-V the lowest dissociative attachment here is e⁻ + FeS2 → FeS + S⁻, at 0.81 eV. It's the lowest in the other methods too."]}, "structures": [{"species": "FeS2", "spin": "triplet", "⟨S²⟩_in_ωB97M-V": 3.7, "spins_relaxed": ["singlet", "triplet", "quintet"], "electronic_energies_of_other_low_spins_over_this_one_eV": {"quintet": {"ωB97M-V": 0.16, "PBE0-D3(BJ)": -0.06, "r²SCAN-D4": -0.22, "B2GP-PLYP-D3(BJ)": 0.15, "note": "This is a mixture of spins (⟨S²⟩ is 6.92 in ωB97M-V), so the pure quintet's gap may differ much."}}, "starts_relaxed": {"by the learned potential": 26, "by DFT": 15}, "in_ωB97X-D3(BJ)": {"parts": [{"part": "Fe", "count": 1, "Hirshfeld_charge_e": 0.38, "Hirshfeld_spin": 3.47}, {"part": "S", "count": 2, "distances_Å": {"Fe–S": 2.163}, "Hirshfeld_charge_e": -0.19, "Hirshfeld_spin": -0.73}], "angles_degrees": {"S–Fe–S": [180]}, "zero_point_energy_eV": 0.057, "harmonic_wavenumbers_cm⁻¹": "64 66 320 470", "atoms_Å": "Fe 0.000 0.000 0.000; S -1.209 -1.731 -0.468; S 1.209 1.732 0.464"}}, {"species": "FeS2⁺", "spin": "quartet", "⟨S²⟩_in_ωB97M-V": 4.69, "spins_relaxed": ["doublet", "quartet"], "starts_relaxed": {"by the learned potential": 20, "by DFT": 7}, "in_ωB97X-D3(BJ)": {"parts": [{"part": "Fe", "count": 1, "Hirshfeld_charge_e": 0.74, "Hirshfeld_spin": 3.49}, {"part": "S", "count": 2, "distances_Å": {"Fe–S": 2.242}, "Hirshfeld_charge_e": 0.13, "Hirshfeld_spin": -0.24}], "angles_degrees": {"S–Fe–S": [52]}, "zero_point_energy_eV": 0.08, "harmonic_wavenumbers_cm⁻¹": "287 353 644", "atoms_Å": "Fe 0.000 0.000 0.000; S -1.826 0.360 -1.250; S -0.721 1.951 -0.838"}}, {"species": "FeS2⁻", "spin": "sextet", "⟨S²⟩_in_ωB97M-V": 8.78, "spins_relaxed": ["doublet", "quartet", "sextet"], "electronic_energies_of_other_low_spins_over_this_one_eV": {"quartet": {"ωB97M-V": 0.3, "PBE0-D3(BJ)": 0.39, "r²SCAN-D4": 0.42, "B2GP-PLYP-D3(BJ)": 0.61, "note": "This is a mixture of spins (⟨S²⟩ is 4.50 in ωB97M-V), so the pure quartet's gap may differ much."}}, "starts_relaxed": {"by the learned potential": 36, "by DFT": 13}, "in_ωB97X-D3(BJ)": {"parts": [{"part": "Fe", "count": 1, "Hirshfeld_charge_e": 0.24, "Hirshfeld_spin": 3.95}, {"part": "S", "count": 2, "distances_Å": {"Fe–S": 2.087}, "Hirshfeld_charge_e": -0.62, "Hirshfeld_spin": 0.52}], "angles_degrees": {"S–Fe–S": [179]}, "zero_point_energy_eV": 0.066, "harmonic_wavenumbers_cm⁻¹": "27 29 427 577", "atoms_Å": "Fe 0.000 0.000 0.000; S -1.188 -1.661 -0.430; S 1.179 1.671 0.417"}}], "notes_on_the_results": {"doubts": ["ωB97M-V is 0.47 eV from CCSD(T) for the adiabatic electron affinity (and over 0.35 eV for 1 threshold), so the main value is unsure.", "The methods disagree on the spin of FeS2: the quintet is lower in PBE0-D3(BJ) and r²SCAN-D4, by up to 0.22 eV. The relaxed FeS2 is taken as the triplet in every method.", "The methods disagree on the spin of FeS2: in CCSD(T) the quintet, at the anion's structure, is 0.09 eV below the relaxed triplet that is given, in electronic energy.", "In ωB97M-V, FeS2 is a mixture of spins (⟨S²⟩ is 3.70, against 2.00 for a pure triplet), and no energy is corrected for that.", "In ωB97M-V, FeS2⁺ is a mixture of spins (⟨S²⟩ is 4.69, against 3.75 for a pure quartet), and no energy is corrected for that.", "The quartet of FeS⁺ lies too close to its sextet to be sure of its spin.", "The methods disagree on the spin of FeS⁻: the quartet is lower in ωB97M-V, by up to 0.07 eV. The relaxed FeS⁻ is taken as the sextet in every method.", "In ωB97M-V, FeS2⁺ at the neutral's structure is a mixture of spins (⟨S²⟩ is 3.23, against 0.75 for a pure doublet), and no energy is corrected for that.", "In ωB97M-V, FeS2⁻ at the neutral's structure is a mixture of spins (⟨S²⟩ is 4.46, against 3.75 for a pure quartet), and no energy is corrected for that.", "In ωB97M-V, FeS2 at the anion's structure is a mixture of spins (⟨S²⟩ is 6.88, against 6.00 for a pure quintet), and no energy is corrected for that.", "In r²SCAN-D4 the adiabatic affinity is above the vertical detachment energy, by up to 0.21 eV in electronic energy, which a method's own lowest structures and states couldn't give. These are single points on ωB97X-D3(BJ)'s, so at least one of the two values is poor there."]}, "run_times": ["search over shapes, conformers and spins, with the learned potential OrbMol-v2, 2 runs (2 to 3 atoms): 9 to 11 s each on 4 vCPUs (AMD EPYC).", "ωB97X-D3(BJ) relaxations of a neutral species, with its vibrations, and its single points in four functionals and with spin–orbit coupling, and its ions at that structure, its Hartree–Fock orbitals and its dipole in small fields, in PySCF, 3 runs (1 to 3 atoms): 23 to 1,024 s each on 4 vCPUs (AMD EPYC).", "CCSD(T) in a quadruple-zeta basis, in PySCF, 9 runs (2 to 3 atoms): 52 to 468 s each on 8 vCPUs (AMD EPYC).", "search over the ions' shapes, conformers and spins, with the learned potential OrbMol-v2 (3 atoms): 21 s on 4 vCPUs (AMD EPYC).", "ωB97X-D3(BJ) relaxations of a cation, with its vibrations, and its single points in four functionals and with spin–orbit coupling, in PySCF, 3 runs (1 to 3 atoms): 10 to 260 s each on 4 vCPUs (AMD EPYC).", "ωB97X-D3(BJ) relaxations of an anion, with its vibrations, and its single points in four functionals and with spin–orbit coupling, in PySCF, 3 runs (1 to 3 atoms): 16 to 606 s each on 4 vCPUs (AMD EPYC).", "CCSD(T) in a quadruple-zeta basis, in PySCF, 3 runs (1 atoms): 6 to 7 s each on 4 vCPUs (AMD EPYC)."]}